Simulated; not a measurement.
{"material": "amorphous SiO₂/largely crystalline HfO₂ with an oxide layer of 75% Sr and 25% Nb", "family": "dipole layers between amorphous silica and largely crystalline hafnia", "design": {"dopant": "Nb", "codopant": "Sr", "share": 75}, "added_cations_1e14_per_cm2": {"Nb": 1.81, "Sr": 5.44}, "method": "Learned potentials made this structure. NEP89 quenched the two films, and PET-MAD relaxed them, and then, with every mass set to 25 u, melted the middle of the stack at 5000 K, held it at 3200 K for 4.5 ps, cooled it to 1400 K in 9 ps and then to 100 K, and relaxed it. r²SCAN at 500 eV (PAW, Γ point, dipole correction) then relaxed it for up to 12 steps, towards 0.12 eV/Å. Atoms tagged 0 stayed where the potentials put them, and those tagged 2 moved as one body. The undoped stacks' and crystalline oxides' values were calculated beforehand in the DFT code, with the same PAW files. A threshold shift is the vacuum step of a blank, which is the same stack with a layer of HfO₂, less this stack's.", "check_against_measurements": "This method missed its check: for six elements, differences between mean shifts were 0.32 V off, where 0.25 was allowed and predicting no change gives 0.44. That supports a large change's direction, and not its size. The other quantities are unchecked. No measured shift was compared for Nb. Measured with Sr alone, in other stacks: the most negative of five caps of unknown dose (Kirsch et al., Applied Physics Letters, 2008), whose shifts were 0.25 to 0.6 V in size (Sivasubramani et al., VLSI Symposium 2007).", "limits": "There is no silicon channel, gate metal or fixed charge, and the layer was put at the interface by hand. The potentials have no explicit long-range electrostatics. PET-MAD's energies favour large dipoles more than r²SCAN's do, so it probably exaggerates differences between layers. The slab's free faces can set its gap. The melt's height is fixed by an assumed volume for each oxide, which the added thickness mostly repeats.", "note": "This is one small glass. Its step scatters from glass to glass by 0.6 to 1.2 V, depending on the layer, so only the mean of many is a prediction. A state's shares are as the DFT code divides it among the atoms, and another division would give other shares.", "zero_of_the_shifts": "The blank only adds HfO₂ to HfO₂, which should shift nothing, yet its vacuum step lies 0.26 ± 0.05 V from that of the stack with no layer, for an unknown cause. So the zero of these shifts is unsure by about that much, and those from the blank were mostly more negative than the measured ones.", "threshold_shift_of_all_cells_V": {"mean": -0.974, "standard_error": 0.083, "cells": 128, "mean_from_the_stack_with_no_layer": -0.709}, "r2SCAN": {"vacuum_step_hafnia_less_silica_eV": -0.812, "slab_gap_eV": 3.447, "highest_filled_state_shares": {"Si": 0.0, "O": 0.95, "Hf": 0.05, "Sr": 0.0, "Nb": 0.0}, "lowest_empty_state_shares": {"Si": 0.01, "O": 0.32, "Hf": 0.02, "Sr": 0.02, "Nb": 0.63}, "threshold_shift_V": -0.881, "largest_force_left_eV_per_angstrom": 0.086, "dopants": {"Nb": {"effective_coordination_number": 5.12, "oxygen_bond_angstrom": 1.953, "share_of_its_oxygens_on_Si": 0.2, "share_of_its_oxygens_on_Hf": 0.5}, "Sr": {"effective_coordination_number": 5.02, "oxygen_bond_angstrom": 2.531, "share_of_its_oxygens_on_Si": 0.59, "share_of_its_oxygens_on_Hf": 0.48}}, "Si_O_Si_bridges": 42, "oxygens_on_one_Si": 12, "O_O_bonds": 0}, "structure_from_the_learned_potentials": {"cell_angstrom": [10.5, 10.5, 29.0], "elements": "Si O O O O O Si O O O O O Si Si O Si O O O Si O O O Si O Si Si Si O O Si Si O Si Si Si O O O Si Si O Si O O Si O O O O O Si O Si O O O O Si O Si O Si O O O O O O O O O O O O O O O Hf Hf O O O O O Hf Hf Hf Hf O O O O O O O Hf O Hf Hf O Hf O Hf Hf O O O O O Hf O O O O O O Hf O O O Hf O O Hf Hf O Hf O O Hf O Hf Hf O Hf O O O O O O Hf Hf O O O Sr Sr O Sr Nb O Sr O O O O Nb O Sr Sr O", "tags": "1101111100111111100001001000011101100010000010000010101010100010111001111112221212212121112122112122222122211121121221121211111222122122111222111111111111111111111", "positions_angstrom": [[10.131, 2.781, 11.375], [8.652, 8.226, 14.884], [5.498, 1.942, 7.69], [3.278, 8.871, 13.708], [8.723, 2.164, 11.983], [3.44, 8.235, 9.576], [2.514, 6.876, 9.327], [2.729, 3.684, 13.893], [8.62, 5.064, 6.59], [3.021, 6.167, 7.897], [3.531, 1.756, 12.251], [7.317, 4.369, 11.638], [4.75, 8.619, 10.415], [7.229, 2.821, 12.203], [4.747, 7.653, 11.729], [5.094, 5.281, 16.867], [8.728, 6.62, 11.803], [2.45, 4.68, 5.687], [6.457, 4.384, 7.919], [3.416, 8.642, 6.151], [3.221, 0.674, 7.33], [8.172, 5.678, 9.273], [1.993, 8.897, 6.947], [6.089, 3.212, 6.868], [6.966, 2.873, 13.82], [8.752, 9.887, 7.212], [2.376, 6.126, 6.382], [6.188, 8.374, 7.702], [5.011, 3.895, 5.864], [3.929, 1.698, 9.801], [3.092, 5.05, 14.729], [4.611, 1.234, 11.184], [9.232, 0.253, 5.913], [8.482, 5.342, 10.854], [6.759, 1.556, 14.891], [0.744, 7.982, 7.474], [3.233, 3.182, 7.683], [9.786, 8.64, 7.385], [1.023, 7.552, 9.007], [7.53, 5.58, 7.706], [8.826, 3.444, 6.492], [0.48, 1.343, 7.53], [0.002, 1.269, 5.971], [3.533, 9.895, 5.121], [2.373, 5.999, 10.616], [3.462, 3.5, 6.084], [7.404, 2.807, 6.02], [4.726, 8.61, 7.085], [8.807, 0.345, 8.532], [3.287, 2.171, 5.177], [5.495, 7.473, 14.185], [3.953, 1.818, 8.232], [2.131, 1.15, 14.317], [2.821, 0.724, 5.724], [0.897, 2.598, 12.382], [9.991, 2.781, 5.564], [6.064, 1.94, 11.487], [9.069, 2.975, 8.034], [4.185, 7.583, 13.282], [6.768, 6.92, 7.284], [9.789, 1.638, 8.591], [0.836, 6.633, 6.544], [2.32, 2.277, 13.181], [7.237, 9.408, 7.038], [4.83, 10.136, 11.053], [10.403, 1.895, 10.053], [7.525, 0.251, 14.239], [3.229, 7.18, 5.47], [1.272, 0.677, 5.21], [9.842, 4.357, 11.031], [5.245, 1.297, 15.271], [6.026, 8.493, 9.357], [8.926, 3.632, 18.147], [5.894, 8.591, 19.476], [8.919, 8.926, 20.226], [10.072, 5.382, 23.83], [2.015, 5.388, 23.869], [7.583, 3.64, 22.061], [8.656, 10.121, 15.994], [0.867, 0.133, 23.45], [10.389, 0.052, 15.056], [10.109, 3.632, 21.872], [2.016, 8.882, 23.869], [4.626, 4.98, 15.313], [4.817, 5.394, 23.811], [10.224, 0.071, 19.699], [3.447, 8.887, 22.334], [10.259, 3.719, 19.735], [10.099, 7.088, 19.612], [3.534, 9.02, 20.18], [4.818, 1.894, 23.812], [2.187, 9.474, 16.257], [10.109, 7.134, 21.873], [4.858, 7.139, 21.852], [9.31, 1.905, 20.171], [6.93, 9.531, 16.855], [8.7, 5.39, 22.357], [0.288, 6.387, 17.666], [8.7, 1.89, 22.357], [0.867, 7.135, 23.451], [7.585, 7.142, 22.061], [6.108, 0.142, 23.444], [4.817, 8.891, 23.808], [2.274, 9.286, 18.308], [0.869, 3.634, 23.452], [2.329, 0.134, 22.051], [4.857, 3.637, 21.856], [4.025, 10.237, 17.95], [6.89, 3.381, 19.626], [3.471, 5.262, 20.102], [6.11, 3.641, 23.444], [6.621, 4.731, 16.896], [0.886, 7.649, 14.843], [7.257, 5.392, 23.874], [3.835, 1.906, 20.249], [2.332, 3.637, 22.054], [10.072, 8.89, 23.829], [2.089, 5.352, 18.269], [5.403, 1.984, 18.285], [2.019, 1.883, 23.869], [4.06, 4.344, 17.791], [6.11, 7.142, 23.441], [2.074, 5.073, 15.985], [0.783, 8.706, 19.607], [4.52, 7.136, 19.551], [7.531, 5.169, 18.699], [1.348, 0.55, 18.732], [3.448, 1.887, 22.337], [7.26, 1.893, 23.879], [7.581, 0.143, 22.062], [4.882, 3.612, 19.697], [7.257, 8.893, 23.875], [3.448, 5.389, 22.337], [4.917, 0.186, 19.677], [2.329, 7.137, 22.05], [8.699, 8.893, 22.355], [8.933, 5.282, 20.238], [5.894, 5.603, 19.691], [8.957, 0.359, 18.066], [4.856, 0.14, 21.856], [10.077, 1.884, 23.825], [10.108, 0.13, 21.87], [7.603, 9.012, 18.633], [7.474, 1.917, 18.351], [8.234, 7.034, 18.544], [7.782, 1.79, 16.201], [3.155, 6.261, 13.599], [7.182, 5.799, 14.197], [0.889, 6.713, 12.251], [9.604, 8.678, 17.194], [3.459, 1.86, 16.797], [1.467, 9.702, 14.414], [9.315, 5.564, 15.36], [4.836, 9.146, 15.851], [5.082, 6.802, 17.385], [0.605, 9.206, 12.813], [0.881, 5.495, 19.927], [2.815, 7.264, 18.37], [10.007, 7.219, 15.952], [6.914, 0.356, 19.509], [10.297, 3.542, 16.185], [8.664, 9.258, 12.672], [1.168, 3.504, 18.272]]}, "structure_after_r2SCAN": {"cell_angstrom": [10.5, 10.5, 29.0], "elements": "Si O O O O O Si O O O O O Si Si O Si O O O Si O O O Si O Si Si Si O O Si Si O Si Si Si O O O Si Si O Si O O Si O O O O O Si O Si O O O O Si O Si O Si O O O O O O O O O O O O O O O Hf Hf O O O O O Hf Hf Hf Hf O O O O O O O Hf O Hf Hf O Hf O Hf Hf O O O O O Hf O O O O O O Hf O O O Hf O O Hf Hf O Hf O O Hf O Hf Hf O Hf O O O O O O Hf Hf O O O Sr Sr O Sr Nb O Sr O O O O Nb O Sr Sr O", "tags": "1101111100111111100001001000011101100010000010000010101010100010111001111112221212212121112122112122222122211121121221121211111222122122111222111111111111111111111", "positions_angstrom": [[10.139, 2.76, 11.324], [8.622, 8.047, 14.622], [5.498, 1.942, 7.69], [3.259, 8.758, 13.418], [8.727, 2.141, 11.883], [3.434, 8.244, 9.527], [2.52, 6.877, 9.314], [2.723, 3.571, 13.774], [8.62, 5.064, 6.59], [3.021, 6.167, 7.897], [3.561, 1.671, 12.198], [7.301, 4.306, 11.486], [4.761, 8.577, 10.357], [7.22, 2.766, 12.059], [4.82, 7.504, 11.563], [5.124, 5.169, 16.568], [8.691, 6.563, 11.743], [2.45, 4.68, 5.687], [6.457, 4.384, 7.919], [3.416, 8.642, 6.151], [3.221, 0.674, 7.33], [8.206, 5.684, 9.228], [1.993, 8.897, 6.947], [6.089, 3.212, 6.868], [6.922, 2.799, 13.654], [8.752, 9.887, 7.212], [2.376, 6.126, 6.382], [6.188, 8.374, 7.702], [5.011, 3.895, 5.864], [3.902, 1.604, 9.776], [3.117, 4.971, 14.506], [4.632, 1.153, 11.132], [9.232, 0.253, 5.913], [8.476, 5.295, 10.791], [6.721, 1.431, 14.643], [0.744, 7.982, 7.474], [3.233, 3.182, 7.683], [9.786, 8.64, 7.385], [1.022, 7.548, 9.003], [7.53, 5.58, 7.706], [8.826, 3.444, 6.492], [0.48, 1.343, 7.53], [0.002, 1.269, 5.971], [3.533, 9.895, 5.121], [2.41, 5.959, 10.566], [3.462, 3.5, 6.084], [7.404, 2.807, 6.02], [4.726, 8.61, 7.085], [8.807, 0.345, 8.532], [3.287, 2.171, 5.177], [5.454, 7.366, 14.017], [3.953, 1.818, 8.232], [2.087, 1.032, 14.179], [2.821, 0.724, 5.724], [0.888, 2.554, 12.33], [9.991, 2.781, 5.564], [6.082, 1.878, 11.323], [9.069, 2.975, 8.034], [4.175, 7.454, 13.078], [6.768, 6.92, 7.284], [9.789, 1.638, 8.591], [0.836, 6.633, 6.544], [2.321, 2.176, 13.08], [7.237, 9.408, 7.038], [4.855, 10.06, 11.044], [10.455, 1.877, 10.019], [7.461, 0.136, 13.95], [3.229, 7.18, 5.47], [1.272, 0.677, 5.21], [9.856, 4.338, 10.982], [5.205, 1.178, 15.016], [6.052, 8.492, 9.332], [8.96, 3.503, 17.798], [5.902, 8.463, 19.157], [8.936, 8.79, 19.878], [10.1, 5.25, 23.477], [2.043, 5.256, 23.516], [7.611, 3.508, 21.708], [8.645, 9.983, 15.694], [0.895, 0.0, 23.097], [10.318, -0.103, 14.655], [10.137, 3.5, 21.52], [2.044, 8.749, 23.517], [4.661, 4.877, 15.018], [4.845, 5.262, 23.458], [10.232, -0.067, 19.356], [3.475, 8.754, 21.982], [10.288, 3.586, 19.386], [10.122, 6.959, 19.288], [3.548, 8.901, 19.838], [4.846, 1.761, 23.46], [2.149, 9.301, 15.947], [10.137, 7.002, 21.52], [4.886, 7.006, 21.5], [9.306, 1.774, 19.812], [6.93, 9.368, 16.531], [8.728, 5.258, 22.004], [0.306, 6.282, 17.372], [8.728, 1.758, 22.004], [0.895, 7.002, 23.099], [7.613, 7.01, 21.709], [6.136, 0.01, 23.092], [4.845, 8.759, 23.456], [2.282, 9.152, 17.991], [0.897, 3.501, 23.099], [2.357, 0.002, 21.699], [4.885, 3.505, 21.504], [4.013, 10.132, 17.626], [6.926, 3.264, 19.303], [3.501, 5.128, 19.759], [6.138, 3.509, 23.092], [6.664, 4.657, 16.549], [0.864, 7.529, 14.54], [7.285, 5.259, 23.521], [3.838, 1.777, 19.891], [2.36, 3.505, 21.702], [10.1, 8.758, 23.476], [2.12, 5.233, 17.957], [5.449, 1.855, 17.976], [2.047, 1.751, 23.516], [4.104, 4.203, 17.465], [6.138, 7.009, 23.089], [2.102, 5.056, 15.748], [0.796, 8.581, 19.287], [4.537, 7.006, 19.224], [7.564, 5.035, 18.364], [1.339, 0.422, 18.374], [3.476, 1.754, 21.985], [7.288, 1.761, 23.526], [7.609, 0.011, 21.71], [4.925, 3.482, 19.368], [7.285, 8.761, 23.522], [3.476, 5.257, 21.984], [4.942, 0.055, 19.344], [2.357, 7.005, 21.697], [8.727, 8.76, 22.003], [8.962, 5.147, 19.89], [5.919, 5.469, 19.333], [8.974, 0.22, 17.72], [4.884, 0.008, 21.503], [10.105, 1.751, 23.473], [10.136, -0.002, 21.517], [7.603, 8.855, 18.306], [7.511, 1.779, 18.061], [8.266, 6.894, 18.193], [7.773, 1.637, 15.922], [3.146, 6.146, 13.36], [7.183, 5.75, 14.038], [0.834, 6.57, 12.138], [9.616, 8.558, 16.884], [3.416, 1.771, 16.585], [1.446, 9.554, 14.123], [9.367, 5.4, 15.074], [4.826, 9.141, 15.527], [5.073, 6.683, 17.09], [0.634, 9.051, 12.505], [0.902, 5.353, 19.6], [2.816, 7.138, 18.074], [10.01, 7.071, 15.679], [6.939, 0.206, 19.184], [10.32, 3.345, 15.839], [8.677, 9.107, 12.436], [1.199, 3.37, 17.915]]}, "run_times": ["melt and quench of 2 cells with the learned potential PET-MAD, 64 runs (163 atoms): 3,030 to 8,620 s each on 4 vCPUs (AMD EPYC, Intel Xeon).", "r²SCAN relaxation, 128 runs (163 atoms): 146 to 1,236 s each on 16 vCPUs (AMD EPYC, Intel Xeon).", "HSE06 single point, 4 runs (163 atoms): 432 to 804 s each on 16 vCPUs (AMD EPYC)."]}